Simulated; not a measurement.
{"formula": "LiYO2", "space_group": "Pnma", "property": "spin–orbit splittings at the band edges", "method": {"name": "r²SCAN with spin–orbit coupling", "program": "dft", "known_error": "In our tests on 11 semiconductors with no atom heavier than tellurium, r²SCAN's split-off energies were typically 5% under the measured ones (in Carrier and Wei, arXiv:cond-mat/0403409), while its gaps are usually too narrow, and its spin splittings have had only one test against measurement (Sakano et al., arXiv:1205.3005)."}, "notes": ["The bands, and so the gap, were made self-consistent with spin–orbit coupling, with no atom moved.", "The crystal has an inversion, which with time reversal keeps every level twofold, so no band's spins are split.", "Coordinates of k are in the reciprocal axes of the conventional cell.", "The remaining notes are on the crystal's structure and ground state.", "The gap in r²SCAN is typically 20 to 30% too narrow, by our tests."], "values": {"r²SCAN_gap_without_the_coupling_eV": 5.31, "r²SCAN_gap_with_the_coupling_eV": 5.31, "valence_top_at": "near k = (0, 0, 0.12)", "conduction_bottom_at": "Γ", "valence_spin_splitting_meV": 0, "valence_spin_splitting_coefficient_α_eV_Å": 0, "conduction_spin_splitting_meV": 0, "conduction_spin_splitting_coefficient_α_eV_Å": 0}, "structure": {"cell": {"a": 11.147, "b": 3.372, "c": 5.266}, "sites": [["Li", "4c", 0.0668, 0.25, 0.0956], ["Y", "4c", 0.3597, 0.25, 0.0449], ["O", "4c", 0.0268, 0.25, 0.7421], ["O", "4c", 0.2051, 0.25, 0.3058]], "relaxed_in": "r²SCAN", "starting_structure": "a calculated one from the Open Quantum Materials Database"}, "ground_state": {"method": "r²SCAN", "program": "dft", "energy_above_hull_meV_per_atom": 0, "magnetic_order": "none"}, "notes_on_the_results": {"notes": ["Without the coupling, the conduction edge at Γ has three levels within 176 meV. With it, the second pair of levels there lies 172 meV higher than the first, and the third 176 meV higher. The closest fit to one threefold level has a split-off energy of under 1 meV. That doesn't count as a value, since unrelated levels can fit so small an energy by chance.", "Without the coupling, the valence edge isn't a threefold level that lies clear of the other bands, so it gets no split-off energy."]}, "run_times": {"this_property": ["r²SCAN+SOC single point with band energies (16 atoms, 48 k-points, with a search for the band edges over many further k-points): 14 s on 16 vCPUs (Intel Xeon)."]}}